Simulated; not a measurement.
{"formula": "YAuP2", "space_group": "P4/nmm", "property": "Mössbauer parameters", "of": {"nucleus": "197Au"}, "method": {"name": "r²SCAN", "program": "dft", "known_error": "Those of linear gold(I) were 11 to 38% too small, and those of square-planar gold(III) up to 1.9 mm/s off, most of all where the measured one is near zero."}, "notes": ["Spin–orbit coupling is left out, which can move the gradients at and beside Au. In our tests it moved some heavy elements' by next to nothing, and Bi's in Bi₂Se₃ by over half."], "values": {"sites": {"Au": {"isomer_shift_mm_per_s": null, "quadrupole_splitting_mm_per_s": 0.83, "Vzz_1e21_V_per_m2": 7.84, "asymmetry": 0, "Vzz_axis": "along c"}}}, "structure": {"origin_choice": 2, "cell": {"a": 3.859, "c": 10.119}, "sites": [["Y", "2c", 0.25, 0.25, 0.2772], ["Au", "2a", 0.75, 0.25, 0], ["P", "2b", 0.75, 0.25, 0.5], ["P", "2c", 0.25, 0.25, 0.8134]], "relaxed_in": "r²SCAN", "starting_structure": "a guess, made by putting other elements into another crystal's structure, and relaxing or resizing it with learned potentials"}, "ground_state": {"method": "r²SCAN", "program": "dft", "energy_above_hull_meV_per_atom": 242, "magnetic_order": "none"}, "notes_on_the_results": {"notes": ["The parameters are for atoms at rest. Velocities are for the γ ray of 77.3 keV. The splitting has the sign of eQVzz, for the ground level's tabulated quadrupole moment Q of +547 mb (Stone, IAEA, INDC(NDS)-0833, 2021).", "At Au the isomer shift comes out as −0.41 mm/s.", "By Löwdin's projections in the DFT code, Au's d orbitals hold 9.68 electrons, and dxy + dx²−y² − (dxz + dyz)/2 − dz² is +0.03, with z along the axis of Vzz. These counts move charge from anions to cations, so they compare only between sites with like neighbours, and to about 0.03 electron. A positive imbalance makes Vzz more positive, but uneven p orbitals, which aren't counted, often outweigh it.", "The isomer shift is against a source in Pt, from the density at the nucleus by a straight line that is fitted to the measured shifts of 12 sites. It misses those by nearly a fifth of their range, so the shift isn't given as a value."]}, "run_times": {"this_property": ["r²SCAN single point with electric field gradients (8 atoms, 2,700 k-points): 26 s on 4 vCPUs (Intel Xeon).", "r²SCAN single point with electric field gradients on a coarser k-mesh as a check (8 atoms, 1,296 k-points): 43 s on 4 vCPUs (Intel Xeon).", "r²SCAN single point (8 atoms, 588 k-points): 27 s on 4 vCPUs (Intel Xeon).", "Together these used 6.4 vCPU-minutes."]}}